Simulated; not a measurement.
{"formula": "LaBiO3", "space_group": "R-3", "property": "quasiparticle band gap", "method": {"name": "G₀W₀ from r²SCAN, without phonons or spin–orbit coupling, but for the values that name the coupling", "program": "dft", "known_error": "In our tests on nine simple compounds of Tl, Pb or Bi, G₀W₀ from r²SCAN was 0.3 eV too wide on average with spin–orbit coupling."}, "notes": ["r²SCAN puts the empty f levels of La among the d levels and mixes the two, which GW on fixed orbitals can't undo. Where those states form the conduction bottom, the gap can come out too wide. In our tests on eleven such crystals, a start from HSE06 gave from 0.7 eV less to 0.5 more than one from r²SCAN, and 0.2 less in the median, where in other wide gaps it gives 0.2 to 0.5 more.", "For the gap with spin–orbit coupling, each band edge is moved as the coupling moves it in r²SCAN.", "Excitons absorb light below this gap: by some tens of meV in a covalent semiconductor, by up to several tenths of an eV in an oxide, and by 1 to 4 eV where molecular ions or separate groups, such as NO₂⁻ or VO₄³⁻, hold them.", "The DFT code gives the quasiparticle levels, and our own scripts extrapolate them in plane waves and k-points and interpolate them onto a denser mesh of k-points.", "Coordinates of k are in the reciprocal axes of the conventional cell."], "caution": "Some of these results are doubtful; see the notes after them.", "values": {"band_gap_eV": 4.31, "gap_type": "direct, or nearly so", "valence_top_at": "zone-boundary point k = (0, 0, 1.5)", "conduction_bottom_at": "zone-boundary point k = (0, 0, 1.5)", "least_direct_gap_eV": 4.31, "numerical_error_eV": 0.11, "quasiparticle_weight_at_valence_top": 0.76, "quasiparticle_weight_at_conduction_bottom": 0.82, "gap_between_the_same_states_in_r²SCAN_eV": 3.33, "gap_between_the_same_states_with_bare_exchange_eV": 11.1, "band_gap_with_spin_orbit_eV": 4.14, "gap_type_with_spin_orbit": "direct", "least_direct_gap_with_spin_orbit_eV": 4.14}, "structure": {"cell": {"a": 6.328, "c": 14.963}, "sites": [["La", "6c", 0, 0, 0.1304], ["Bi", "6c", 0, 0, 0.3525], ["O", "18f", 0.0354, 0.2782, 0.7429]], "relaxed_in": "r²SCAN", "starting_structure": "a calculated one from the Alexandria database"}, "ground_state": {"method": "r²SCAN", "program": "dft", "energy_above_hull_meV_per_atom": 84, "band_gap_eV": 3.33, "band_gap_with_spin_orbit_eV": 3.16, "magnetic_order": "none"}, "notes_on_the_results": {"notes": ["Other k-points, in another valley or along a flat band, lie so near an edge in energy that whether the gap is direct is too close to tell. Taken at face value, the valence band is 0.01 eV lower at a point near k = (0, 0, 0.86) than at the zone-boundary point k = (0, 0, 1.5).", "On 64 k-points, with the screening and the empty bands cut off at 100 eV, G₀W₀'s gap is an unconverged 3.98 eV. Extrapolating the mesh, from 27 and 64 points, changes that by 0.00 eV. Extrapolating the basis, by runs with harder PAW files and cutoffs of up to 260 eV on a coarser mesh, and by a remainder that is fitted to higher cutoffs in small cells, changes it by +0.33 eV. The numerical error is about ±0.11 eV, mostly from the basis.", "The remaining notes are on the crystal's structure and ground state.", "Another structure of this formula, one built by analogy with a form of LaAsO₃, in space group P2_1/m, lies 5 meV per atom below the crystal."]}, "run_times": {"this_property": ["G₀W₀@r²SCAN quasiparticle energies with their ground state, 5 runs (10 atoms): from 9 s (4 k-points, 437 bands, 100 eV screening cutoff) to 31 s (3×3×3 k-mesh, 437 bands, 100 eV screening cutoff) on 4 vCPUs (Intel Xeon), summing to 1.7 min.", "G₀W₀@r²SCAN quasiparticle energies with their ground state, 2 runs (10 atoms): 11 s (4 k-points, 1,699 bands, 260 eV screening cutoff) and 55 s (4×4×4 k-mesh, 437 bands, 100 eV screening cutoff) on 16 vCPUs.", "r²SCAN single point with band energies, 2 runs (10 atoms, 4×4×4 k-mesh): 8 s (bands at 7 k-points) and 8 s (bands at 8 k-points) on 4 vCPUs (Intel Xeon).", "r²SCAN+SOC single point with band energies (10 atoms, 4×4×4 k-mesh, with a search for the band edges over many further k-points): 5 s on 16 vCPUs (AMD EPYC).", "Together these used 27 vCPU-minutes."]}}